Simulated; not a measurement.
{"formula": "Y5NiSb2", "space_group": "Pnma", "property": "relaxed structure and formation energy", "method": {"name": "r²SCAN+rVV10", "program": "dft", "known_error": "On compounds with a large volume per atom in our tests, it missed measured formation enthalpies by 0.06 eV per atom and volumes by 1.7% on average. Its competing phases and elements may have used any of our builds. Put on one zero, their energies agreed within 0.13 meV per atom in nine of ten, but about one magnetic run in fifty ended in another state."}, "notes": ["A learned potential took the relaxation's first steps, and DFT finished it. No distortion of lower symmetry was looked for, except any that an order of spins or orbitals brings, so the crystal may be unstable against one.", "The values with spin–orbit coupling rest on a further run, with no atom moved and the spins started along c. All the others leave it out.", "The hull is built from a list of measured and predicted phases of these elements, in the same method. Most of those were relaxed by a learned potential and then loosely by DFT, which in a few left the potential's cell as it was.", "In our tests the cohesive energies of 22 transition metals missed by 0.4 eV per atom on average, and a compound carries its elements' errors in proportion.", "The states at the Fermi level are averaged over about 0.1 eV.", "A label such as Y1 counts that element's sites, in the structure's order.", "Our list of phases has no other structure of this formula, so none was compared."], "caution": "Some of these results are doubtful; see the notes after them.", "structure": {"cell": {"a": 12.14, "b": 8.745, "c": 7.96}, "sites": [["Y", "4c", 0.0009, 0.25, 0.0434], ["Y", "4c", 0.1927, 0.25, 0.6301], ["Y", "4c", 0.2944, 0.25, 0.1601], ["Y", "8d", 0.0675, 0.5371, 0.3201], ["Ni", "4c", 0.0113, 0.25, 0.4267], ["Sb", "8d", 0.1734, 0.0071, 0.9339]], "relaxed_in": "r²SCAN+rVV10", "before_relaxation": {"source": "a guess, made by putting other elements into another crystal's structure, and relaxing or resizing it with learned potentials", "space_group": "Pnma", "cell": {"a": 12.175, "b": 8.868, "c": 7.955}, "sites": [["Y", "4c", 0.001, 0.25, 0.0484], ["Y", "4c", 0.1927, 0.25, 0.6259], ["Y", "4c", 0.2933, 0.25, 0.1585], ["Y", "8d", 0.0685, 0.538, 0.3203], ["Ni", "4c", 0.0126, 0.25, 0.4219], ["Sb", "8d", 0.1724, 0.009, 0.9325]]}}, "values": {"formation_energy_eV_per_atom": -0.856, "energy_above_hull_meV_per_atom": 0, "cohesive_energy_eV_per_atom": 4.88, "band_gap_eV": 0.0, "states_at_fermi_level_per_eV_per_atom": 0.53, "unenhanced_sommerfeld_coefficient_mJ_per_K2_per_mol_of_atoms": 1.24, "density_g_per_cm3": 5.87, "volume_Å3_per_atom": 26.41, "magnetic_order": "ferromagnetic", "kind_of_order_is_decided_in_this_method": false, "net_moment_μB_per_formula_unit": 1.12, "formation_energy_with_spin_orbit_eV_per_atom": -0.856, "band_gap_with_spin_orbit_eV": 0.0, "states_at_fermi_level_with_spin_orbit_per_eV_per_atom": 0.54, "dimensions_of_bonding": 3, "is_polar": false, "nearest_neighbours_Å": {"Y–Ni": 2.72, "Y–Sb": 3.09}, "neighbours": {"Y1": "1 Ni at 3.05 Å, 4 Sb (2 at 3.09 and 2 at 3.11 Å) and 6 Y (3 at 3.44, 2 at 3.54 and 1 at 3.68 Å)", "Y2": "1 Ni at 2.73 Å, 4 Sb (2 at 3.18 and 2 at 3.23 Å) and 6 Y (2 at 3.69, 2 at 3.77 and 2 at 3.83 Å)", "Y3": "1 Ni at 2.72 Å, 4 Sb (2 at 3.15 and 2 at 3.16 Å) and 4 Y (1 at 3.44, 1 at 3.68 and 2 at 3.69 Å)", "Y4": "2 Ni at 2.74 and 2.91 Å (107° apart), 3 Sb (1 at 3.28, 1 at 3.35 and 1 at 3.56 Å) and 8 Y at 3.36 to 3.83 Å", "Ni": "7 Y at 2.72 to 3.05 Å", "Sb": "9 Y at 3.09 to 3.56 Å"}, "lowest_mixture_of_other_formulas": [{"formula": "Y10NiSb5", "space_group": "Pmc2_1", "share_of_atoms": 0.762, "formation_energy_eV_per_atom": -0.979, "structure_is_by_analogy": true}, {"formula": "Y12Ni6Sb", "space_group": "Im-3", "share_of_atoms": 0.226, "formation_energy_eV_per_atom": -0.399, "structure_is_from": "Alexandria"}, {"formula": "YNi", "space_group": "Pnma", "share_of_atoms": 0.012, "formation_energy_eV_per_atom": -0.363, "structure_is_from": "the Materials Project"}], "energy_above_that_mixture_meV_per_atom": -16}, "notes_on_the_results": {"notes": ["A rougher run with slight opposed spins ended close enough in energy to parallel spins that those may not be the lowest, so the kind of order isn't decided.", "The formation energy is relative to hcp Y (ferromagnetic in r²SCAN+rVV10, unlike the real metal; the moments lower that metal by about 40 meV per Y atom), ferromagnetic fcc Ni and rhombohedral Sb.", "The relaxed crystal is itself among the listed phases, one built by analogy with a form of Ho₅NiSb₂.", "DFT often gives a metal weak moments that the real one lacks, so this one's may not be real."]}, "run_times": {"relaxation_and_ground_state": ["The learned potential PET-OMat, first guess at the structure, which DFT may not use (32 atoms): 10 s on 4 vCPUs (Intel Xeon).", "r²SCAN+rVV10 single point, 11 runs: from 12 s (32 atoms, 36 k-points, light settings) to 8.1 min (32 atoms, 36 k-points, spin-polarised, light settings) on 16 vCPUs (Intel Xeon), summing to 21 min.", "r²SCAN+rVV10 relaxation, 2 runs (32 atoms, 75 k-points): 39 s (6 steps) and 2.6 min (spin-polarised, 5 steps) on 16 vCPUs (Intel Xeon).", "r²SCAN+rVV10 single point with band energies (32 atoms, 120 k-points, bands at 72 k-points, spin-polarised): 3.6 min on 16 vCPUs (Intel Xeon).", "r²SCAN+rVV10 single point with density of states (32 atoms, 24 k-points, 192-point k-mesh for the density of states, spin-polarised): 60 s on 16 vCPUs (Intel Xeon).", "r²SCAN+rVV10+SOC single point with density of states (32 atoms, 24 k-points, 192-point k-mesh for the density of states): 7.4 min on 16 vCPUs (Intel Xeon).", "Together these used 9.7 vCPU-hours."]}}